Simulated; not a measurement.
{"formula": "Ca3Ga3TaSi2O14", "space_group": "P321", "property": "relaxed structure and ground state", "method": {"name": "B3LYP", "program": "dft", "in_general": "The crystal is relaxed with density functional theory in a plane-wave PAW code, using B3LYP, a hybrid functional that was fitted to molecules, with a fifth of exact exchange, with spin. DFT starts from a learned potential's guess (PET-MAD or PET-OMat) where that lies near the starting structure, and from the starting structure too where the guess goes far. A few collinear magnetic orders are tried wherever a moment survives, and the relaxation keeps the starting symmetry unless such an order lowers it. All this is at 0 K, for perfectly ordered crystals, without zero-point energy, spin–orbit coupling, a Hubbard U or long-range dispersion forces. Here r²SCAN relaxes each crystal first and searches its magnetic orders. B3LYP then relaxes it again on a coarser k-mesh, and its energy is corrected to the usual mesh by the change that r²SCAN shows between the two. In HSE06, where we tested it, that leaves an error of about 2 meV per atom in an insulator, and up to 20 in a metal. Where both functionals give a crystal no moments and a gap of over 0.15 eV, and r²SCAN shows that the coarser mesh displaces its structure, that is corrected in the same way."}, "values": {"volume_Å3_per_atom": 12.73, "density_g_per_cm3": 4.48, "formation_energy_eV_per_atom": -2.899, "band_gap_eV": 6.03, "least_direct_gap_eV": 6.16, "magnetic_order": "none"}, "structure": {"cell": {"a": 8.218, "c": 5.006}, "sites": [["Ca", "3e", 0.4208, 0, 0], ["Ga", "3f", 0.7402, 0, 0.5], ["Ta", "1a", 0, 0, 0], ["Si", "2d", "1/3", "2/3", 0.5504], ["O", "2d", "1/3", "2/3", 0.2318], ["O", "6g", 0.0899, 0.2248, 0.2342], ["O", "6g", 0.1545, 0.6739, 0.6871]], "relaxed_in": "B3LYP", "starting_structure": "a measured one from the Crystallography Open Database", "before_relaxation": {"space_group": "P321", "cell": {"a": 8.108, "c": 4.985}, "sites": [["Ca", "3e", 0.4241, 0, 0], ["Ga", "3f", 0.7457, 0, 0.5], ["Ta", "1a", 0, 0, 0], ["Si", "2d", "1/3", "2/3", 0.5502], ["O", "2d", "1/3", "2/3", 0.2305], ["O", "6g", 0.0849, 0.225, 0.2367], ["O", "6g", 0.1572, 0.6806, 0.6871]]}}, "measured": ["Measured at an unlisted temperature: a = 8.108 Å and c = 4.985 Å (Zeitschrift für Kristallographie - New Crystal Structures 218, 389, 2003; COD 8100499). The relaxed volume is 3.2% larger. In the measured cell, the relaxed fractional coordinates put every atom within 0.05 Å of its measured place."], "notes_on_the_results": {"notes": ["Relaxed Ca₃Ga₃TaSi₂O₁₄: space group P321, 23 atoms in the primitive cell, 12.73 Å³ per atom, 4.48 g/cm³", "Neighbours: Ca has 8 O (4 at 2.39 to 2.40 and 4 at 2.72 to 2.93 Å). Ga has 4 O (2 at 1.84 and 2 at 1.86 Å) [GaO₄ tetrahedron, angles 102 to 126°]. Ta has 6 O at 1.99 Å [TaO₆ octahedron, angles 84 to 99°]. Si has 4 O (1 at 1.59 and 3 at 1.65 Å) [SiO₄ tetrahedron, angles 104 to 115°]. O1 has 1 Si at 1.59 Å and 3 Ca at 2.72 Å. O2 has 1 Ga at 1.84 Å, 1 Ta at 1.99 Å (Ga–O–Ta 118°) and 1 Ca at 2.39 Å. O3 has 1 Si at 1.65 Å, 1 Ga at 1.86 Å (Si–O–Ga 123°) and 2 Ca at 2.40 and 2.93 Å. The shortest Ga–Si distance is 3.10 Å, Ga–Ta 3.29 Å, Ca–Si 3.33 Å, Ca–Ta 3.46 Å, Ca–Ga 3.63 Å and Ga–Ga 3.70 Å.", "Formation energy: −2.899 eV per atom, from fcc Ca (space group Fm-3m), α-Ga (space group Cmce), bcc Ta (space group Im-3m), Si (space group Fd-3m) and O₂ molecules.", "Magnetism: no moments.", "r²SCAN had relaxed the crystal to 12.31 Å³ per atom.", "Band gap (B3LYP): 6.03 eV, indirect, from a point near k = (0, 0, 0.33) to Γ. The least direct gap is 6.16 eV, at Γ. On this structure r²SCAN's gap is 4.61 eV, and its least direct gap is 4.74 eV. Here k is in the reciprocal axes of the conventional cell."]}, "run_times": {"this_calculation": ["The learned potential PET-MAD, first guess at the structure, which DFT may not use (23 atoms): 10 s on 4 vCPUs (AMD EPYC).", "r²SCAN single point, 4 runs (23 atoms): from 8 s (16 k-points) to 28 s (36 k-points, spin-polarised) on 4 vCPUs, summing to 87 s.", "r²SCAN relaxation (23 atoms, 36 k-points, 5 steps): 23 s on 4 vCPUs (Intel Xeon 6975P-C).", "B3LYP relaxation (23 atoms, 16 k-points, 6 steps): 50 s on 16 vCPUs (Intel Xeon).", "r²SCAN single point with band energies (23 atoms, 36 k-points, bands at 58 k-points): 12 s on 16 vCPUs (AMD EPYC).", "r²SCAN single point with band energies (23 atoms, 36 k-points, bands at 13 k-points): 21 s on 4 vCPUs (AMD EPYC).", "B3LYP single point with band energies (23 atoms, 36 k-points, bands at 5 k-points): 38 s on 16 vCPUs (AMD EPYC).", "Together these used 36 vCPU-minutes."]}}